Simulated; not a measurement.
{"formula": "Ba3Hf2O7", "space_group": "I4/mmm", "property": "refractive index and optical absorption", "method": {"name": "r²SCAN by independent particles, moved to HSE06's gap, without excitons, local fields, phonons or spin–orbit coupling", "program": "dft", "known_error": "In our tests on 54 crystals with direct gaps over 1.2 eV, it missed the refractive index measured below the gap by 3% on average, while Abbe numbers were about a quarter too high, and absorption near the edge was often only half the measured."}, "notes": ["The remaining notes are on the crystal's structure and ground state.", "The gap in r²SCAN is typically 20 to 30% too narrow, by our tests."], "caution": "Some of these results are doubtful; see the notes after them.", "values": {"refractive_index_at_long_wavelengths": 1.98, "electronic_permittivity": 3.93, "refractive_index_at_589_nm": 2.02, "refractive_index_at_589_nm_by_polarisation": {"across c": 2.01, "along c": 2.03}, "birefringence_at_long_wavelengths": 0.023, "birefringence_at_589_nm": 0.025, "abbe_number": 41, "onset_of_direct_absorption_at_1_per_μm_eV": 5.34, "onset_above_band_gap_eV": 0.16, "onset_of_direct_absorption_at_10_per_μm_eV": 6.06, "direct_absorption_at_589_nm_per_μm": 0, "efficiency_of_an_ideal_solar_cell_0.5_μm_thick_by_direct_absorption_percent": 0.0}, "structure": {"cell": {"a": 4.174, "c": 21.812}, "sites": [["Ba", "2a", 0, 0, 0], ["Ba", "4e", 0, 0, 0.1861], ["Hf", "4e", 0, 0, 0.4032], ["O", "2b", 0, 0, 0.5], ["O", "4e", 0, 0, 0.3078], ["O", "8g", 0, 0.5, 0.0958]], "relaxed_in": "r²SCAN", "starting_structure": "a calculated one from the Materials Project"}, "ground_state": {"method": "r²SCAN", "program": "dft", "energy_above_hull_meV_per_atom": 0, "magnetic_order": "none"}, "notes_on_the_results": {"notes": ["Every transition is moved up by 1.03 eV, which makes the least direct gap 5.29 eV, as in HSE06. The band gap in HSE06 is 5.19 eV, and without phonons nothing is absorbed between the two.", "The transition across r²SCAN's least direct gap, at Γ, is forbidden or nearly so: its Kane energy 2|p|²/m is under 0.01 eV. The first transition at that point whose mean Kane energy is 1 eV or more lies 0.47 eV higher.", "Some polarisation reaches 1 per μm at 5.32 eV, and at 5.49 eV all of them do, a spread of 0.17 eV. By axis, it is first reached at 5.32 eV across c and 5.49 eV along c.", "Up to 12 eV, the mean ε₂, smoothed, has peaks of 5.6 at 8.1 eV and 4.9 at 11.2 eV.", "Spin–orbit coupling, which is left out, narrows the least direct gap by 0.09 eV, and may move the onsets by as much.", "The onsets share the error of HSE06's gap. In our tests on crystals other than halides to which it gave 4 to 6 eV, HSE06 missed 14 measured band gaps by 0.4 eV on average, nearly always too narrow, and 28 edges of absorption by as much, either way."]}, "run_times": {"this_property": ["HSE06 single point with band energies (12 atoms, 25 k-points, bands at 5 k-points): 28 s on 16 vCPUs (AMD EPYC).", "r²SCAN single point with independent-particle optics, 2 runs (12 atoms, 100 k-points): 9 s (1 k-point for the optics, 48 empty bands) and 1.9 min (65 empty bands) on 4 vCPUs (AMD EPYC).", "Together these used 16 vCPU-minutes."]}}